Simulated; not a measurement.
{"formula": "Bi3TiNbO9", "space_group": "P2_1", "property": "effective masses", "method": {"name": "r²SCAN without spin–orbit coupling or phonons, as the bare bands' conductivity masses, averaged over each edge's carriers at 300 K", "program": "The DFT code and BoltzTraP2 26.3.1"}, "notes": ["A carrier's mass is the harmonic mean over directions.", "The distance to the next band is the least at one k-point, among the states within 0.1 eV of the edge.", "Spin–orbit coupling on its heavy atoms can change the masses markedly.", "Values are capped at 50 mₑ. A heavier mass is only rough, and the interpolation's noise can make it far too light.", "Coordinates of k are in the reciprocal axes of the conventional cell.", "The remaining notes are on the crystal's structure and ground state.", "With spin–orbit coupling a gap in r²SCAN is usually too narrow, so it needn't be nearer the real one than the gap without."], "caution": "Some of these results are doubtful; see the notes after them.", "structure": {"cell": {"a": 5.398, "b": 5.459, "c": 12.936, "beta": 101.56}, "sites": [["Bi", "2a", 0.0239, -0.0077, 0.1], ["Bi", "2a", 0.2587, 1, 0.4989], ["Bi", "2a", 0.43, 0.9779, 0.8978], ["Ti", "2a", 0.333, 0.5506, 0.6745], ["Nb", "2a", 0.1662, 0.5527, 0.3247], ["O", "2a", 0.0331, 0.5564, 0.1819], ["O", "2a", 0.0304, 0.7925, 0.6309], ["O", "2a", 0.0959, 0.2942, 0.6327], ["O", "2a", 0.2386, 0.7611, -0.0006], ["O", "2a", 0.2602, 0.2611, -0.0001], ["O", "2a", 0.3257, 0.5961, 0.4998], ["O", "2a", 0.3404, 0.5723, 0.8134], ["O", "2a", 0.3676, 0.8733, 0.33], ["O", "2a", 0.4708, 0.3715, 0.3302]], "relaxed_in": "r²SCAN", "starting_structure": "a calculated one from the Materials Project"}, "values": {"electron_mass_mₑ": 1.4, "electron_masses_by_direction_mₑ": {"along b": 0.72, "along a": 1.2, "normal to the ab plane": "over 50"}, "electron_density_of_states_mass_mₑ": 2.5, "effective_density_of_conduction_states_at_300_K_per_cm3": 1e+20, "conduction_bottom_at": "Γ", "distance_to_the_next_conduction_band_eV": 0.01, "hole_mass_mₑ": 3.5, "hole_masses_by_direction_mₑ": {"along a": 1.6, "along b": 4.3, "normal to the ab plane": "over 50"}, "hole_density_of_states_mass_mₑ": 5.7, "effective_density_of_valence_states_at_300_K_per_cm3": 3.4e+20, "valence_top_at": "near k = (0.24, 0, −0.16)", "distance_to_the_next_valence_band_eV": 0.23}, "ground_state": {"method": "r²SCAN", "program": "dft", "energy_above_hull_meV_per_atom": 0, "magnetic_order": "none"}, "notes_on_the_results": {"notes": ["Electrons, whose edge lies at Γ: 0.72 mₑ along b, 1.23 along a and 1300 normal to the ab plane, with a harmonic mean of 1.36. Their density-of-states mass, with all bands and valleys, is 2.54 mₑ. At the edge's own wavevector, the next band lies 0.03 eV higher. Among the states within 0.1 eV of the edge, that vertical distance falls to about 0.01 eV.", "Holes, whose edge lies at a point near k = (0.24, 0, −0.16): 1.62 mₑ along a, 4.34 along b and 130 normal to the ab plane, with a harmonic mean of 3.50. Their density-of-states mass, with all bands and valleys, is 5.69 mₑ. At the edge's own wavevector, the next band lies 0.44 eV lower. Among the states within 0.1 eV of the edge, that vertical distance falls to about 0.23 eV.", "With spin–orbit coupling the conduction bottom is at a point near k = (0, 0, 0.25), so the electrons' masses may differ from these.", "The remaining notes are on the crystal's structure and ground state.", "Without spin–orbit coupling, a wide gap in r²SCAN of an oxide of Bi is typically within about 10% of the measured edge of absorption."], "on_the_method": {"known_error": "We have no test on bands as narrow as its holes', whose masses depend strongly on the functional, and whose real carriers often hop as small polarons."}}, "run_times": {"this_property": ["r²SCAN single point with band energies, 5 runs (28 atoms, 30 k-points): from 24 s (bands at 45 k-points) to 1.9 min (bands at 320 k-points) on 16 vCPUs (AMD EPYC), summing to 7.2 min.", "r²SCAN single point with band energies (28 atoms, 30 k-points, bands at 1 k-point): 32 s on 4 vCPUs (AMD EPYC).", "BoltzTraP2, band interpolation and Boltzmann transport (28 atoms, 7 bands, 546 irreducible k-points): 6 s on 4 vCPUs (AMD EPYC).", "Together these used 2.0 vCPU-hours."]}}